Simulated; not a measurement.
{"formula": "Dy2Co3Ga9", "space_group": "Cmcm", "property": "relaxed structure and formation energy", "method": {"name": "r²SCAN", "program": "our DFT code", "known_error": "On compounds of trivalent lanthanides with 4f in the core in our tests, it missed measured volumes by 1.5% and five formation enthalpies by 0.1 eV per atom on average. Its competing phases and elements may have used any of our builds. Put on one zero, their energies agreed within 0.13 meV per atom in nine of ten, but about one magnetic run in fifty ended in another state."}, "notes": ["A learned potential took the relaxation's first steps, and DFT finished it. No distortion of lower symmetry was looked for, except any that an order of spins or orbitals brings, so the crystal may be unstable against one.", "The hull is built from a list of measured and predicted phases of these elements, in the same method. Most of those were relaxed by a learned potential and then loosely by DFT, which in a few left the potential's cell as it was.", "The states at the Fermi level are averaged over about 0.1 eV.", "A label such as Co1 counts that element's sites, in the structure's order.", "The formation energy is relative to hcp Dy (taken without spin, though weak 5d moments would lower that metal by about 20 meV per atom in r²SCAN with 4f frozen), ferromagnetic fcc Co (lower in r²SCAN than its usual form) and α-Ga.", "Our list of phases has no other structure of this formula, so none was compared.", "Dy is calculated as trivalent, with its 4f electrons held in the core, so their moment and levels are left out. Its PAW file is pslibrary's, regenerated with an added f projector that was set by agreement with VASP.", "Holding 4f in the core leaves false steps in formation energy from one lanthanide to the next. The energy above the hull mostly cancels these steps. r²SCAN puts the magnetic metals Cr, Fe and Co too low in energy beside many of their compounds, so one that has been made can seem unstable, most of all where that element is among its competing phases. In our tests, the formation energies of CoSb, Co₂P, Zr₂Co, HfCo₂, FeGe, FeSi and Cr₃Si lay about 0.1 to 0.2 eV per atom above measured ones, but those of Pt's alloys with Cr or Fe (CrPt₃, FePt, FePt₃ and Fe₃Pt) lay about as far below. A frozen 4f shell overstates the lanthanides' contraction."], "structure": {"cell": {"a": 12.584, "b": 7.291, "c": 9.353}, "sites": [["Dy", "8g", 0.1648, 0.1673, 0.25], ["Co", "4a", 0, 0, 0], ["Co", "8e", 0.329, 0, 0], ["Ga", "4c", 0, 0.8775, 0.25], ["Ga", "8f", 0, 0.3352, 0.0587], ["Ga", "8g", 0.1063, 0.5584, 0.25], ["Ga", "16h", 0.1661, 0.1677, 0.5703]], "relaxed_in": "r²SCAN", "before_relaxation": {"source": "a calculated one from the Materials Project", "space_group": "Cmcm", "cell": {"a": 12.752, "b": 7.385, "c": 9.409}, "sites": [["Dy", "8g", 0.1642, 0.1675, 0.25], ["Co", "4a", 0, 0, 0], ["Co", "8e", 0.3286, 0, 0], ["Ga", "4c", 0, 0.879, 0.25], ["Ga", "8f", 0, 0.3344, 0.0574], ["Ga", "8g", 0.1073, 0.557, 0.25], ["Ga", "16h", 0.167, 0.167, 0.5722]]}}, "values": {"formation_energy_eV_per_atom": -0.466, "energy_above_hull_meV_per_atom": 0, "band_gap_eV": 0.0, "states_at_fermi_level_per_eV_per_atom": 0.35, "unenhanced_sommerfeld_coefficient_mJ_per_K2_per_mol_of_atoms": 0.83, "density_g_per_cm3": 8.74, "volume_Å3_per_atom": 15.32, "magnetic_order_without_4f_moments": "none", "dimensions_of_bonding": 3, "is_polar": false, "nearest_neighbours_Å": {"Co–Ga": 2.48, "Dy–Ga": 2.95}, "neighbours": {"Dy": "11 Ga at 2.95 to 3.00 Å", "Co1 and Co2": "8 Ga at 2.48 to 2.52 Å", "Ga1 and Ga3": "2 Co at 2.50 to 2.51 Å, 6 Ga at 2.67 to 2.76 Å and 2 Dy at 2.95 to 2.99 Å", "Ga2": "3 Co (1 at 2.51 and 2 at 2.52 Å), 5 Ga (1 at 2.64, 2 at 2.71 and 2 at 2.76 Å) and 2 Dy at 3.00 Å", "Ga4": "3 Co (1 at 2.48 and 2 at 2.51 Å), 5 Ga at 2.70 to 2.78 Å and 3 Dy (2 at 2.97 and 1 at 3.00 Å)"}, "shortest_distances_of_other_pairs_Å": {"Dy–Co": 3.35}, "lowest_mixture_of_other_formulas": [{"formula": "Dy4Co3Ga16", "space_group": "P4/mmm", "share_of_atoms": 0.657, "formation_energy_eV_per_atom": -0.525, "structure_is_from": "the Materials Project"}, {"formula": "CoGa", "space_group": "Pm-3m", "share_of_atoms": 0.257, "formation_energy_eV_per_atom": -0.189, "structure_is_from": "the Materials Project"}, {"formula": "DyGa2", "space_group": "P6/mmm", "share_of_atoms": 0.086, "formation_energy_eV_per_atom": -0.769, "structure_is_from": "the Materials Project"}], "energy_above_that_mixture_meV_per_atom": -6}, "notes_on_the_results": {"notes": ["The relaxed crystal is itself among the listed phases, one from the Materials Project, and the Materials Project or the COD lists a sample in its space group.", "No lower state came from starting with parallel or opposed spins."]}, "run_times": {"relaxation_and_ground_state": ["The learned potential PET-OMat, first guess at the structure, which DFT may not use (28 atoms): 9 s on 4 vCPUs (AMD EPYC).", "Our DFT code, r²SCAN single point (28 atoms, 24 k-points, spin-polarised): 36 s on 4 vCPUs (AMD EPYC).", "Our DFT code, r²SCAN single point, 10 runs: from 9 s (28 atoms, 96 k-points, light settings) to 51 s (56 atoms, 48 k-points, spin-polarised, light settings) on 16 vCPUs (AMD EPYC), summing to 4.4 min.", "Our DFT code, r²SCAN relaxation (28 atoms, 96 k-points, 5 steps): 24 s on 16 vCPUs (Intel Xeon).", "Our DFT code, r²SCAN single point with band energies (28 atoms, 128 k-points, bands at 106 k-points): 36 s on 16 vCPUs (Intel Xeon).", "Together these used 89 vCPU-minutes."]}}